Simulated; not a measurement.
{"formula": "V4O3F9", "space_group": "C2", "property": "surface energy and band edges", "of": {"face": "(0 0 1)", "termination": "half a plane of F, with F at 0.43 Å, V at 1.09 Å and O at 1.72 Å beneath it as cut"}, "method": {"name": "r²SCAN+U (U = 1 eV on V) on a slab", "program": "dft"}, "notes": ["The cut leaves half of one plane on each side, and a face that ends in a whole plane can have very different values.", "The cut breaks 12.7 V–F (1.92 to 1.94 Å) bonds per nm², for the two new faces together.", "In the slab, the orbitals that have a U started from the crystal's own filling. The free atoms were slightly shaken. The outer ions' other fillings weren't searched, and one may lie lower.", "The slab is bare and stoichiometric. A learned potential (PET-OMat) chose its cut and starting positions, from which r²SCAN+U relaxed it, with its middle held.", "The remaining notes are on the crystal's structure and ground state.", "In our tests on five chlorides and bromides, the gap in r²SCAN with a U was up to 1.5 eV too narrow. We have tested no fluoride, whose gap may be several eV too narrow.", "r²SCAN+U can choose the wrong magnetic order, or give one to a crystal that really has none.", "A U can give moments to a compound with one d electron that really has none, as it does the metal SrVO₃, and VO₂, whose ions really pair."], "caution": "Some of these results are doubtful; see the notes after them.", "structure": {"cell": {"a": 9.252, "b": 5.111, "c": 8.854, "beta": 108.22}, "sites": [["V", "4c", 0.1126, 0, 0.879], ["V", "4c", 0.1191, 0.4568, 0.3708], ["O", "2a", 0, 0.0741, 0], ["O", "4c", 0.0108, 0.2037, 0.2959], ["F", "2b", 0, 0.5856, 0.5], ["F", "4c", 0.0035, 0.6882, 0.201], ["F", "4c", 0.2388, 0.8999, 0.7473], ["F", "4c", 0.2434, 0.7855, 0.4485], ["F", "4c", 0.2465, 0.2929, 0.9499]], "relaxed_in": "r²SCAN+U (U = 1 eV on V)", "starting_structure": "a calculated one from the Materials Project", "slab": {"atoms": 64, "thickness_A": 16.8, "surface_cell": {"a": 5.11, "b": 9.25, "gamma": 90.0}}}, "values": {"surface_energy_J_per_m2": null, "ionisation_energy_eV": null, "electron_affinity_eV": null}, "ground_state": {"method": "r²SCAN+U", "program": "dft", "energy_above_hull_meV_per_atom": 5, "magnetic_order": "antiferromagnetic"}, "notes_on_the_results": {"notes": ["The slab, or the cell that it's set against, may not have kept the crystal's state of spins and orbitals. So its figures are unreliable, and none is given as a value."], "on_the_method": {"known_error": "None applies, since it gives no value."}}, "run_times": {"this_property": ["The learned potential PET-OMat, first guess at the structure, which DFT may not use (32 atoms): 8 s on 4 vCPUs (Intel Xeon).", "The learned potential PET-OMat, screening and relaxations of candidate slabs, 5 runs: from 98 s (at most 96 atoms, 1 face) to 6.2 min (at most 96 atoms, 9 faces) on 16 vCPUs (Intel Xeon), summing to 20 min.", "r²SCAN+U single point, 17 runs (spin-polarised): from 27 s (64 atoms, 8 k-points, cell with vacuum) to 51 min (160 atoms, 12 k-points, cell with vacuum) on 16 vCPUs, summing to 2.6 h.", "r²SCAN+U single point, 3 runs (spin-polarised, cell with vacuum): from 23 min (96 atoms, 77 k-points) to 62 min (160 atoms, 42 k-points) on 32 vCPUs (Intel Xeon), summing to 2.0 h.", "r²SCAN+U relaxation in a fixed cell, 12 runs (spin-polarised): from 4.7 min (32 atoms, 96 k-points, 10 steps) to 29 min (96 atoms, 10 k-points, cell with vacuum, 15 steps) on 16 vCPUs (Intel Xeon), summing to 3.1 h.", "r²SCAN+U single point with band energies, 2 runs (spin-polarised): 31 s (32 atoms, 64 k-points, bands at 1 k-point) and 9.0 min (96 atoms, 24 k-points, bands at 22 k-points, cell with vacuum) on 16 vCPUs (Intel Xeon).", "r²SCAN+U single point with band energies (32 atoms, 16 k-points, bands at 1 k-point, spin-polarised): 42 s on 4 vCPUs (Intel Xeon).", "HSE06 single point with band energies (32 atoms, 16 k-points, bands at 4 k-points, spin-polarised): 1.7 min on 16 vCPUs (Intel Xeon).", "HSE06 single point, with its SCF unconverged (64 atoms, 8 k-points, spin-polarised, cell with vacuum): 13 min on 16 vCPUs (AMD EPYC).", "HSE06 single point, unfinished (64 atoms, 8 k-points, spin-polarised, cell with vacuum): 20 h on 16 vCPUs (Intel Xeon).", "Together these used 488 vCPU-hours.", "These runs were for 7 cuts of its faces together."]}}